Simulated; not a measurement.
{"formula": "FeAl2(PO4)3", "space_group": "P1", "property": "refractive index and optical absorption", "method": {"name": "r²SCAN+U by independent particles, moved to HSE06's gap, without excitons, local fields, phonons or spin–orbit coupling", "program": "dft", "known_error": "We have no test on magnets, and in our tests on 54 other crystals with direct gaps over 1.2 eV, it missed the refractive index measured below the gap by 3% on average."}, "notes": ["In a magnet one shift for all transitions is crude, and those within an ion's own shell, which colour many such crystals, are missing.", "The onsets share the error of HSE06's gap. In our tests on 44 magnetic insulators of 3d metals, HSE06 missed the measured gap, mostly an edge of absorption, by 0.7 eV on average, and was usually too wide.", "The remaining notes are on the crystal's structure and ground state.", "In our tests on oxides, the gap in r²SCAN with a U missed measured ones by 0.5 eV on average, and was about as often too wide as too narrow.", "r²SCAN+U can choose the wrong magnetic order, or give one to a crystal that really has none."], "structure": {"cell": {"a": 5.046, "b": 7.031, "c": 15.166, "alpha": 90.06, "beta": 89.86, "gamma": 90.09}, "sites": [["Fe", "1a", -0.0157, 0.0023, 0.0017], ["Fe", "1a", -0.0118, 1.001, 0.3374], ["Al", "1a", 0.0013, 0.9958, 0.6698], ["Al", "1a", 0.6008, 0.4977, 0.4687], ["Al", "1a", 0.6036, 0.4999, 0.7972], ["Al", "1a", 0.6049, 0.5019, 0.1324], ["P", "1a", 0.1031, 0.7458, 0.5079], ["P", "1a", 0.1057, 0.7471, 0.8332], ["P", "1a", 0.1074, 0.7475, 0.1702], ["P", "1a", 0.4846, 0.2583, 0.2995], ["P", "1a", 0.481, 0.2575, 0.9645], ["P", "1a", 0.5005, 0.2438, 0.632], ["O", "1a", 0.0372, 0.9238, 0.7791], ["O", "1a", 0.0387, 0.9282, 0.1186], ["O", "1a", 0.0387, 0.9237, 0.4537], ["O", "1a", 0.0656, 0.7957, 0.6053], ["O", "1a", 0.0681, 0.7942, 0.9311], ["O", "1a", 0.069, 0.7888, 0.2686], ["O", "1a", 0.1876, 0.2173, 0.3103], ["O", "1a", 0.1833, 0.2188, 0.975], ["O", "1a", 0.2125, 0.1844, 0.6462], ["O", "1a", 0.3902, 0.6867, 0.4919], ["O", "1a", 0.3941, 0.6918, 0.8166], ["O", "1a", 0.3958, 0.6934, 0.153], ["O", "1a", 0.5399, 0.3019, 0.5359], ["O", "1a", 0.5422, 0.3146, 0.2042], ["O", "1a", 0.5398, 0.3133, 0.8692], ["O", "1a", 0.5652, 0.4147, 0.6905], ["O", "1a", 0.5639, 0.4207, 0.025], ["O", "1a", 0.5654, 0.4226, 0.36], ["O", "1a", 0.6303, 0.0741, 0.9873], ["O", "1a", 0.6358, 0.0758, 0.3223], ["O", "1a", 0.6789, 0.075, 0.6538], ["O", "1a", 0.9231, 0.5794, 0.4829], ["O", "1a", 0.9282, 0.5794, 0.8081], ["O", "1a", 0.9299, 0.5814, 0.1425]], "relaxed_in": "r²SCAN+U (U = 2.5 eV on Fe)", "starting_structure": "a calculated one from the Materials Project"}, "values": {"refractive_index_at_long_wavelengths": 1.52, "electronic_permittivity": 2.32, "refractive_index_at_589_nm": 1.54, "refractive_index_at_589_nm_by_polarisation": {"at 51° from a": 1.53, "at 44° from c": 1.54, "at 29° from b": 1.55}, "birefringence_at_long_wavelengths": 0.015, "birefringence_at_589_nm": 0.017, "abbe_number": 40, "onset_of_direct_absorption_at_1_per_μm_eV": 4.63, "onset_above_band_gap_eV": 0.0, "onset_of_direct_absorption_at_10_per_μm_eV": 4.79, "direct_absorption_at_589_nm_per_μm": 0, "efficiency_of_an_ideal_solar_cell_0.5_μm_thick_by_direct_absorption_percent": 0.0}, "ground_state": {"method": "r²SCAN+U", "program": "dft", "energy_above_hull_meV_per_atom": 15, "magnetic_order": "antiferromagnetic"}, "notes_on_the_results": {"notes": ["Every transition is moved up by 1.20 eV, which makes the least direct gap 4.63 eV, as in HSE06. That is also its band gap.", "The transition across r²SCAN+U's least direct gap is weak: its Kane energy 2|p|²/m is 0.04 eV, as a mean over polarisations. That is summed over the 2 transitions within about 0.03 eV of the lowest. No transition at that point up to 3.0 eV higher has a mean Kane energy of 1 eV.", "The polarisations' onsets lie close together: their spread, from where one reaches 1 per μm to where all do, is 0.01 eV.", "Up to 12 eV, the mean ε₂, smoothed, has peaks of 1.0 at 5.4 eV and 0.53 at 7.1 eV."]}, "run_times": {"this_property": ["HSE06 single point with band energies (72 atoms, 6 k-points, bands at 7 k-points, spin-polarised): 5.5 min on 32 vCPUs (AMD EPYC).", "r²SCAN+U single point with independent-particle optics (72 atoms, 48 k-points, 244 empty bands, spin-polarised): 66 min on 32 vCPUs (AMD EPYC).", "r²SCAN+U single point with independent-particle optics (72 atoms, 48 k-points, 1 k-point for the optics, 134 empty bands, spin-polarised): 7.5 min on 16 vCPUs (AMD EPYC).", "Together these used 40 vCPU-hours."]}}